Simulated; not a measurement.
{"title": "Diffusion of Ni through CsCl-type RuSi, by Ru vacancies", "series": ["Guests in CsCl-type RuSi, on the Ru site", "Ni in silicides, on a metal's site"], "method": "Plane-wave PAW DFT in our DFT code, in a neutral periodic cell of the ideal crystal, of fixed size, at 0 K, with no zero-point energy or spin–orbit coupling. The learned potential PET-OMat-S 1.0 proposed starting structures, and gives none of the values. r²SCAN relaxed them with quicker settings: a 2×2×2 k-mesh, a smearing of 0.2 eV, coarser grids, larger cores for a host's late metals, and plane waves that fade out around 390 eV. r²SCAN's energies are single points at those structures, on a 6×6×6 mesh (interpolated from a coarser one) with that cutoff at 510 eV and a search for lower electronic and magnetic states, and are extrapolated from a smearing of 0.1 eV to none. PBEsol, RPBE and optB86b-vdW gave single points on the coarse mesh, with spin only where r²SCAN has moments and with those structures stretched to each one's own lattice, and take r²SCAN's correction for the mesh.", "search": "The potential found 5 forms and tried 36 paths between them. r²SCAN then made 6 relaxations, screened the saddles that could matter by single points, and made 3 climbing-image elastic bands, from bent starts. No saddle's vibrations were calculated. The search allows one vacancy, within 5.3 Å of the guest, and at most one host atom on a wrong site, so it leaves out clusters of vacancies. This is diffusion through the perfect lattice, while in a real film grain boundaries are often much faster.", "definitions": "The migration barrier is the highest saddle of the lowest path found on which the guest can travel without end, over the defect's lowest form. The pair has to travel as a whole, so the vacancy must also get round the guest, or leave it and come back. A binding energy is positive where the two attract. The activation energies are the highest saddle over the lone guest on its site, with and without the cost of making the vacancy, and hold at low temperature while few guests are paired. But where a vacancy costs less than the binding energy, most guests on these sites are paired in equilibrium, so the one with equilibrium vacancies counts from the pair, and equals the migration barrier. Clusters aren't allowed for. A guest that prefers another sort of site has to pay that difference too. A removed host atom goes to a reservoir at either of two limits. Each is where the host meets that pure element (hexagonal close-packed Ru; diamond-cubic Si) or, if that comes first, where the other element's vacancies cost nothing. Each method has its own limits, which are named as in r²SCAN. These are outer bounds, which ignore antisites, the host's other compounds and any that the guest would form. A relaxation volume is by how much the defect would swell a free crystal, and directions are on the conventional cell's three axes.", "known_errors": "Against measurements, the main method's activation energies with equilibrium vacancies, taken at a pure element's chemical potential or midway between the two and not at these records' narrower limits, were 51% off on average (2.25 eV, and at worst 101% too high, for Mo in MoSi₂) for 10 cases in TiC, ZrC, NbC, NiAl, MoSi₂, TiSi₂, CoSi₂ and TiN, and 9 were too high. That misses our mark for the values. The other functionals erred alike. The cell's size and the search's limits explain a part. The rest, which wasn't tested, is probably that real samples are off stoichiometry, and diffuse by clusters of defects or along boundaries. So diffusion in a real film may be many decades faster. The barrier wasn't checked apart from the other terms. In tests, a final mesh 1.6 times as dense moved 9 barriers by 0.01 eV on average (0.4% of their size, and 0.03 eV at most), and 21 vacancies' formation energies by 0.03 eV on average (1.4% of their size, and 0.13 eV at most). Cells of twice the size moved 14 barriers by 0.09 eV on average (3.0% of their size, and 0.39 eV at most), and 12 vacancies' formation energies by 0.07 eV on average (2.3% of their size, and 0.29 eV at most). VASP in our DFT code's place moved 7 barriers by 0.01 eV on average (0.3% of their size, and 0.02 eV at most), and 4 vacancies' formation energies by 0.01 eV on average (0.3% of their size, and 0.02 eV at most). The search can miss a lower path or form. Of 53 routes that a test searched again, twice as hard and with other potentials, 4 ended with a saddle or a resting form over 0.1 eV lower, and 2 with one that much higher, by up to 23% of the barrier. Binding energies are less sure in proportion. The denser mesh moved 7 of them by 0.03 eV on average (9% of their size, and 0.06 eV at most), and the larger cells moved 10 by 0.04 eV (10%, and 0.14 eV at most).", "doubts": ["Some of these results are doubtful; see the notes after them."], "host": {"name": "CsCl-type RuSi", "structure": "CsCl type", "space_group": "Pm-3m (221)", "r²SCAN lattice constants, Å": [2.914, 2.914, 2.914], "r²SCAN bulk modulus, GPa": 279, "supercell": "108 sites, at least 12.36 Å from their images", "formation energy, eV per atom": {"r²SCAN": -0.65, "PBEsol": -0.71, "RPBE": -0.6, "optB86b-vdW": -0.59}, "r²SCAN mean Bader charges, e": {"Ru": -0.78, "Si": 0.78}, "r²SCAN chemical potentials, in eV from the pure elements'": {"Si-rich": {"Ru": -1.3, "Si": 0.0}}}, "values": {"migration barrier, eV": {"r²SCAN": 3.7, "PBEsol": 3.64, "RPBE": 3.31, "optB86b-vdW": 3.43}, "vacancy's formation energy, eV": {"against pure Ru": {"r²SCAN": 1.98, "PBEsol": 2.03, "RPBE": 1.86, "optB86b-vdW": 1.89}, "Ru-rich (where Si vacancies cost nothing)": {"PBEsol": 1.52, "RPBE": 1.13, "optB86b-vdW": 1.31}, "Si-rich": {"r²SCAN": 0.68, "PBEsol": 0.6, "RPBE": 0.66, "optB86b-vdW": 0.71}}, "activation energy with equilibrium vacancies, eV": {"Ru-rich (where Si vacancies cost nothing)": {"r²SCAN": 4.36, "PBEsol": 4.89, "RPBE": 4.19, "optB86b-vdW": 4.49}, "Si-rich": {"r²SCAN": 4.09, "PBEsol": 3.97, "RPBE": 3.72, "optB86b-vdW": 3.89}}, "binding energy of the lowest pair, eV": {"r²SCAN": 0.29, "PBEsol": 0.28, "RPBE": 0.24, "optB86b-vdW": 0.25}, "activation energy at a fixed concentration of vacancies, eV": {"r²SCAN": 3.41, "PBEsol": 3.37, "RPBE": 3.06, "optB86b-vdW": 3.18}, "r²SCAN binding energy of a pair 5.05 Å apart, partly with the quicker settings, eV": 0.0, "the path's highest hop that moves the guest": {"in which": "the guest moves 2.98 Å", "its top over the lowest pair, eV": {"r²SCAN": 2.2, "PBEsol": 2.22, "RPBE": 1.95, "optB86b-vdW": 2.01}}, "directions": "That barrier is for travel in all three dimensions."}, "rates": {"about": "Each is log₁₀ of a rate in s⁻¹, as ν exp(−E/kT) with that functional's energy. ν is 4.4 THz, the frequency in a sine-shaped well of the limiting hop's r²SCAN height, length and mass. That leaves out the entropy and the number of equivalent hops, which can add two or more decades, and an error of 0.1 eV is 0.75 decades at 400 °C.", "one pair's passages over the highest saddle": {"100 °C": {"r²SCAN": -37.3, "PBEsol": -36.6, "RPBE": -32.0, "optB86b-vdW": -33.6}, "400 °C": {"r²SCAN": -15.0, "PBEsol": -14.6, "RPBE": -12.1, "optB86b-vdW": -13.0}, "800 °C": {"r²SCAN": -4.7, "PBEsol": -4.5, "RPBE": -2.9, "optB86b-vdW": -3.4}}}, "the lowest form, in r²SCAN": {"form": "The guest is on a site of Ru, 0.03 Å from its centre. Empty site: Ru (2.9 Å from the guest).", "guest's nearest atoms' distances, Å": {"Si": [2.5, 2.5, 2.5, 2.5, 2.51, 2.51, 2.51, 2.51], "Ru": [2.84, 2.87, 2.87, 2.87, 2.87]}, "guest's Bader charge, e": -0.33, "guest's Bader volume, Å³": 11.6, "guest's moment, μB": 0.0, "relaxation volume, Å³": -6.9, "atoms around the guest (x y z from it, Å)": "Si -1.39 -1.39 1.53; Si -1.39 1.40 1.53; Si 1.40 -1.39 1.53; Si 1.40 1.40 1.53; Si -1.46 -1.46 -1.42; Si -1.46 1.46 -1.42; Si 1.46 -1.46 -1.42; Si 1.46 1.46 -1.42; Ru 0.00 0.00 -2.84; Ru -2.87 0.00 0.03; Ru 0.00 -2.87 0.03; Ru 0.00 2.87 0.03; Ru 2.87 0.00 0.03"}, "the highest saddle, in r²SCAN": {"on a hop in which": "an atom of Ru moves 2.89 Å", "that atom's nearest atoms' distances, Å": {"Si": [2.21, 2.21, 2.35, 2.36]}, "guest's nearest atoms' distances, Å": {"Si": [2.39, 2.39, 2.47, 2.47, 2.51, 2.51, 2.52, 2.52], "Ru": [2.77, 2.81, 2.85, 2.85]}, "guest's Bader charge, e": -0.36, "guest's Bader volume, Å³": 11.3, "guest's moment, μB": 0.0, "relaxation volume, Å³": 0.3, "atoms around the guest (x y z from it, Å)": "Si 1.37 -1.45 1.31; Si 1.37 1.45 1.31; Si -1.56 1.41 1.30; Si -1.56 -1.41 1.30; Si -1.53 1.36 -1.45; Si -1.53 -1.36 -1.45; Si 1.32 1.40 -1.64; Si 1.32 -1.40 -1.64; Ru -0.10 0.00 2.77; Ru 2.81 0.00 -0.16; Ru -0.11 2.85 -0.18; Ru -0.11 -2.85 -0.18; Ru -3.12 0.00 -0.06"}, "path": {"about": "Energies here are r²SCAN's with the quicker settings, over form A, which is the lowest with the final ones. These hops can be repeated without end, and each round advances the guest by 1.68 Å along [1 -1 -1] on average.", "forms": {"A": {"energy, eV": 0.0, "form": "The guest is on a site of Ru, 0.03 Å from its centre. Empty site: Ru (2.9 Å from the guest)."}, "B": {"energy, eV": 0.25, "form": "The guest is on a site of Ru, 0.02 Å from its centre. Empty site: Ru (4.1 Å from the guest)."}}, "hops": [{"from": "A", "to": "B", "in which": "an atom of Ru moves 2.89 Å", "top, eV": 3.45}, {"from": "B", "to": "A", "in which": "an atom of Ru moves 2.89 Å", "top, eV": 3.45}, {"from": "A", "to": "A", "in which": "the guest moves 2.98 Å", "top, eV": 2.15}]}, "notes_on_the_results": {"doubts": ["A host atom's hop limits the path, and atoms can take wrong sites well under its top. Cycles with two host atoms on wrong sites weren't tried, so the barrier is an upper bound."]}, "run_times": ["r²SCAN relaxation of the perfect supercell, in our DFT code (108 atoms): 90 s on 16 vCPUs (Intel Xeon).", "r²SCAN single points at the full cutoff, on the fine mesh with a search for lower electronic states, and on the coarse mesh, in our DFT code, 6 runs (107 to 108 atoms): 41 to 54 s each on one H100.", "single points in PBEsol, RPBE, optB86b-vdW, in our DFT code, 4 runs (107 to 108 atoms): 10 to 36 s each on one H100.", "relaxations of a reference crystal or molecule in each functional, in our DFT code, 8 runs (1 to 8 atoms): 6 to 19 s each on 8 vCPUs (AMD EPYC).", "a search for forms and paths with the learned potential PET-OMat-S 1.0, which only proposes structures (107 atoms): 694 s on 8 vCPUs (AMD EPYC).", "a stretch of the search for the lowest path, which is many r²SCAN relaxations and elastic bands, in our DFT code (107 atoms): 64 s on one H100.", "a search for single sites' forms with the learned potential PET-OMat-S 1.0, which only proposes structures, 2 runs (107 to 108 atoms): 38 to 286 s each on 4 vCPUs (Intel Xeon).", "r²SCAN relaxations of one site, in our DFT code, 2 runs (107 to 108 atoms): 37 to 248 s each on 8 vCPUs (AMD EPYC, AMD EPYC 9755)."]}